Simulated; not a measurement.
{"formula": "WO2", "space_group": "P4_2/mnm", "property": "core-level shift in X-ray photoemission", "of": {"line": "W 4f", "reference": "tungsten, in space group 229"}, "method": {"name": "r²SCAN without a U or spin–orbit coupling, with a core electron lifted to the Fermi level on one atom in a supercell of 48 atoms, and the valence electrons relaxed (ΔSCF). Our own script subtracts the reference crystal's result", "program": "VASP 6.6.1", "known_error": "Our only tests on magnets were ten lines of Fe, Co, Ni, NiO, Co₃Sn₂S₂, CuBi₂O₄ and VN (to which r²SCAN gives moments), of which divalent Cu's lay 1.5 eV below the measured one, and the others from 0.7 below to 0.4 above, while in ionic oxides without moments most lines were about 1 eV too high."}, "notes": ["A positive shift is a higher binding energy than the reference's. The initial-state part is from the level's depth in the ground state, and the screening part is positive where the hole is screened less well than in the reference. Satellites, vibrations and surfaces are left out.", "The level's depth is from the crystal's own cell, and the screening part from two runs of the supercell with the same settings, with the hole and without. There the hole's atom is a species of its own, and the others may have softer PAW files.", "The reference was calculated at its measured structure.", "The remaining notes are on the crystal's structure and ground state.", "The magnetic orders were compared without spin–orbit coupling, which is strong on W, and can change which is lowest.", "r²SCAN+U can choose the wrong magnetic order, or give one to a crystal that really has none."], "caution": "Some of these results are doubtful; see the notes after them.", "structure": {"cell": {"a": 4.649, "c": 3.243}, "sites": [["W", "2a", 0, 0, 0], ["O", "4f", 0.3038, 0.3038, 0]], "relaxed_in": "r²SCAN+U (U = 3 eV on W)", "starting_structure": "a calculated one from the Materials Project"}, "values": {"binding_energy_from_the_fermi_level_eV": 32.8, "binding_energy_shift_eV": 1.4, "initial_state_part_eV": 1.35, "screening_part_eV": 0.04, "counted_from": "the Fermi level", "reference_counted_from": "the Fermi level"}, "ground_state": {"method": "r²SCAN+U", "program": "our DFT code", "energy_above_hull_meV_per_atom": 0, "magnetic_order": "ferromagnetic"}, "notes_on_the_results": {"notes": ["The spins were started in the crystal's ferromagnetic order, but without its U. The reference, tungsten, is calculated with no moments allowed, so any shift includes what the moments themselves do. The calculated moment on W, if it is real, would split the line into a multiplet. That is left out, since the level is averaged over both spins, so a spectrum's tallest peak may lie elsewhere.", "A magnetic oxide or halide that has no gap here may be a false metal, whose orbitals can rearrange throughout the supercell once the hole lowers the symmetry, and so make the hole too cheap. A cell of 24 atoms gives the same cost within 0.2 eV, which shows no sign of such a rearrangement. It doesn't tell whether the real crystal has a gap.", "The remaining notes are on the crystal's structure and ground state.", "One compound that might be among its lowest competing phases, W₈O₂₁ (from the Materials Project, space group Pbam, with 116 atoms in its primitive cell), went uncalculated, so the energy above the hull may be too low.", "The lowest calculated mixture of competing phases rests on the fitted energy of W, with which that metal's compounds are usually off by 0.1 eV for each of its atoms, and seldom by over 0.3. Alloys and other metal-rich compounds of W are left out in r²SCAN+U, and one of them might lower the mixture.", "The gap depends on the magnetic order: on the k-points of the final runs in r²SCAN+U, an order with opposed spins at +19.4 meV per W has a gap of about 0.6 eV, where the given order has none.", "The crystal comes out as a metal with its U, which suits insulators: a U favours moments, and an order of charges or orbitals that would open a gap can be missed.", "A U works against bonds between atoms of Mo or W, and favours moments in their place: in our tests with r²SCAN, it removed the pairs of MoO₂'s measured structure, and took the real La₂Mo₂O₇ from 9 to 67 meV per atom above the hull. Here such atoms have moments and lie near enough to bond, so those moments, the structure and any gap may be false, and the crystal may seem more stable than it is."]}, "run_times": {"this_property": ["VASP, r²SCAN ground state with its core levels, 2 runs: 26 s (1 atom, 24×24×24 k-mesh) and 74 s (6 atoms, 1,296 k-points, spin-polarised) on 16 vCPUs (AMD EPYC).", "VASP, r²SCAN ΔSCF core-level binding energy from a ground state and a core-hole run, 3 runs: from 5.2 min (27 atoms, 4×4×4 k-mesh) to 29 min (48 atoms, 75 k-points, spin-polarised) on 16 vCPUs, summing to 49 min.", "Together these used 14 vCPU-hours.", "Its runs, timed or not, include those on its reference."]}}